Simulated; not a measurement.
{"formula": "PdCu2Au", "space_group": "P4/mmm", "property": "optical response and colour of a metal", "method": {"name": "r²SCAN", "program": "dft", "known_error": "In our tests on 21 metals, its reflectance near 633 nm missed the measured one by 4 percentage points in the median, but by 19 to 28 in copper, TiN and AuAl₂, and in an earlier test by 38 in VN."}, "notes": ["The spectrum is that of independent particles, without local fields or spin–orbit coupling. The free electrons' damping isn't calculated, but taken as 0.1 eV. The transitions between bands are smeared by 0.1 eV, and their lifetimes, which would smooth peaks and dips, are left out.", "A reflectance is a flat surface's at normal incidence, and the colour is that of its mirror reflection in daylight. They and ε are means over polarisations. The film is free-standing and has that mean ε, and the sunlight is AM1.5G. The sphere is far smaller than the wavelength, and a value for a range is a mean over photon energy.", "r²SCAN puts the filled d bands of Cu and Au too high, so any transitions from them begin too low, in a true metal by some tenths of an eV.", "The lowest plasmon is taken as the first energy at which ε₁ rises through zero with an ε₂ under 2, or under 5 if that zero is sharp."], "structure": {"cell": {"a": 3.975, "c": 3.505}, "sites": [["Pd", "1a", 0, 0, 0], ["Cu", "2e", 0, 0.5, 0.5], ["Au", "1c", 0.5, 0.5, 0]], "relaxed_in": "r²SCAN", "starting_structure": "a calculated one from the Open Quantum Materials Database"}, "values": {"unscreened_plasma_energy_of_free_electrons_eV": 6.65, "least_unscreened_plasma_energy_over_polarisations_eV": 6.36, "polarisation_of_plasmon_and_onset": "along c", "lowest_plasmon_eV": null, "interband_onset_eV": null, "reflectance_percent": {"450 nm": 54, "550 nm": 61, "633 nm": 64, "650 nm": 65}, "permittivity_at_633_nm": {"ε1": -9.6, "ε2": 17}, "interband_ε2": {"0.5 eV": 41, "0.75 eV": 15, "1 eV": 17, "1.25 eV": 28, "1.5 eV": 24, "2 eV": 16, "3 eV": 9.5, "5 eV": 5.1}, "plasmonic_quality_−ε1/ε2_at_633_nm": 0.56, "colour_CIELAB": {"L*": 83, "a*": 0, "b*": 6, "C*": 6}, "sunlight_absorbed_by_an_opaque_piece_percent": 33, "daylight_through_a_10_nm_film_percent": 28, "width_of_hyperbolic_range_eV": 0.0, "absorption_of_a_small_sphere_in_water_um2_per_um3": {"400 to 700 nm": 21, "700 to 1350 nm": 4.7}, "mean_interband_ε2_from_800_to_2500_nm": 23}, "ground_state": {"method": "r²SCAN", "program": "dft", "energy_above_hull_meV_per_atom": 0, "magnetic_order": "none"}, "notes_on_the_results": {"notes": ["The free electrons' plasma energy is 6.65 eV (6.4 across c and 7.2 along c). The plasmon is given for light polarised along c, where the crystal conducts best. That polarisation's ε₁ first rises through zero at 6.48 eV, but with an ε₂ of 3.8 that is too damped to count as a plasmon. With such a loss a zero counts only if its width is under a fifth of its energy, and this one's width is more than that energy. That polarisation has no plasmon up to 24 eV.", "Up to 8 eV, the mean ε₂ of the transitions between bands has a local peak of 30 at 1.3 eV. For light polarised along c, the ε₂ of the transitions between bands is already over 1 at 0.3 eV, the lowest energy that is looked at, so no onset is given.", "The absorption of a small sphere of it in water has no strong, clear peak between 0.5 and 5 eV, but rises to 89 μm² per μm³ by 5 eV. The sphere's plasmon needs ε₁ near −3.5 and a small ε₂.", "From 6.48 eV to 6.94 eV, ε₁ is negative for one polarisation and positive for another. But to count as hyperbolic it has to be larger in size than ε₂ in both, and no such range is 0.05 eV wide. Within that stretch it comes nearest at 6.78 eV, where ε is −0.13 + 3.5i across c and 0.13 + 3.6i along c."]}, "run_times": {"this_property": ["r²SCAN single point with independent-particle optics (4 atoms, 1,024 k-points, 62 bands, k·p interpolation between the k-points): 42 s on 4 vCPUs (AMD EPYC)."]}}